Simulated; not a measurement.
{"formula": "Sr2Cu4SbAs3", "space_group": "P-4m2", "property": "relaxed structure and formation energy", "method": {"name": "r²SCAN", "program": "dft", "known_error": "On compounds other than oxides and halides in our tests, it missed measured formation enthalpies by 0.06 eV per atom and volumes by 1.6% on average. Its competing phases and elements may have used any of our builds. Put on one zero, their energies agreed within 0.13 meV per atom in nine of ten, but about one magnetic run in fifty ended in another state."}, "notes": ["A learned potential took the relaxation's first steps, and DFT finished it. No distortion of lower symmetry was looked for, except any that an order of spins or orbitals brings, so the crystal may be unstable against one.", "The values with spin–orbit coupling rest on a further run, with no atom moved. All the others leave it out.", "The hull is built from a list of measured and predicted phases of these elements, in the same method. Most of those were relaxed by a learned potential and then loosely by DFT, which in a few left the potential's cell as it was.", "In our tests the cohesive energies of 22 transition metals missed by 0.4 eV per atom on average, and a compound carries its elements' errors in proportion.", "The states at the Fermi level are averaged over about 0.1 eV.", "A label such as Cu1 counts that element's sites, in the structure's order.", "Our list of phases has no other structure of this formula, so none was compared."], "values": {"formation_energy_eV_per_atom": -0.57, "energy_above_hull_meV_per_atom": 17, "cohesive_energy_eV_per_atom": 3.6, "band_gap_eV": 0.0, "states_at_fermi_level_per_eV_per_atom": 0.29, "unenhanced_sommerfeld_coefficient_mJ_per_K2_per_mol_of_atoms": 0.68, "density_g_per_cm3": 6.6, "volume_Å3_per_atom": 19.53, "magnetic_order": "none", "formation_energy_with_spin_orbit_eV_per_atom": -0.57, "band_gap_with_spin_orbit_eV": 0.0, "states_at_fermi_level_with_spin_orbit_per_eV_per_atom": 0.29, "dimensions_of_bonding": 3, "is_polar": false, "nearest_neighbours_Å": {"Cu–As": 2.41, "Cu–Sb": 2.61, "Sr–Cu": 3.25}, "neighbours": {"Sr": "8 Cu (4 at 3.25 and 4 at 3.34 Å), 6 As (4 at 3.26 and 2 at 3.51 Å) and 2 Sb at 3.51 Å [1 more As at 3.73 Å]", "Cu1 and Cu2": "4 As at 2.54 Å, 4 Cu at 3.07 Å and 4 Sr at 3.25 Å [CuAs₄ tetrahedron, angles 106 to 118°]", "Cu3": "3 As (1 at 2.41 and 2 at 2.61 Å), 2 Sb at 2.61 Å and 4 Sr at 3.34 Å", "Sb": "4 Cu at 2.61 Å, 4 As at 3.07 Å and 4 Sr at 3.51 Å", "As1": "4 Cu at 2.61 Å, 4 Sb at 3.07 Å and 4 Sr at 3.51 Å [distorted AsCu₄Sb₄Sr₄ cuboctahedron]", "As2": "5 Cu (1 at 2.41 and 4 at 2.54 Å) and 4 Sr at 3.26 Å"}, "lowest_mixture_of_other_formulas": [{"formula": "SrCu2As2", "space_group": "P4/nmm", "share_of_atoms": 0.5, "formation_energy_eV_per_atom": -0.609, "structure_is_by_analogy": true}, {"formula": "SrCuAs", "space_group": "P6_3/mmc", "share_of_atoms": 0.3, "formation_energy_eV_per_atom": -0.944, "structure_is_from": "the Materials Project"}, {"formula": "Cu", "share_of_atoms": 0.1}, {"formula": "Sb", "share_of_atoms": 0.1}], "energy_above_that_mixture_meV_per_atom": 17}, "structure": {"cell": {"a": 4.344, "c": 10.347}, "sites": [["Sr", "2g", 0, 0.5, 0.2331], ["Cu", "1a", 0, 0, 0], ["Cu", "1b", 0.5, 0.5, 0], ["Cu", "2g", 0, 0.5, 0.6402], ["Sb", "1c", 0.5, 0.5, 0.5], ["As", "1d", 0, 0, 0.5], ["As", "2g", 0, 0.5, 0.873]], "relaxed_in": "r²SCAN", "before_relaxation": {"source": "a calculated one from the Alexandria database", "space_group": "P-4m2", "cell": {"a": 4.374, "c": 10.47}, "sites": [["Sr", "2g", 0, 0.5, 0.2334], ["Cu", "1a", 0, 0, 0], ["Cu", "1b", 0.5, 0.5, 0], ["Cu", "2g", 0, 0.5, 0.6414], ["Sb", "1c", 0.5, 0.5, 0.5], ["As", "1d", 0, 0, 0.5], ["As", "2g", 0, 0.5, 0.8733]]}}, "notes_on_the_results": {"notes": ["Through its 6 As, Sr shares faces with 2 Sr, edges with 2 Sr, 9 Cu and 2 Sb, and corners with 8 Sr (Sr–As–Sr 128 to 141°), 10 Cu and 4 Sb. Through their 4 As, Cu1 and Cu2 each share edges with 4 Sr and 4 Cu, and corners with 8 Sr and 8 Cu (Cu–As–Cu 118 to 121°). Through its 3 As, Cu3 shares edges with 5 Sr and 2 Sb, and corners with 2 Sr, 10 Cu (Cu–As–Cu 108 to 121°) and 4 Sb. Through its 4 As, Sb shares edges with 4 Sr, 4 Cu and 4 Sb, and corners with 8 Sr, 8 Cu and 4 Sb (Sb–As–Sb 180°).", "The formation energy is relative to fcc Sr (ferromagnetic in r²SCAN, unlike the real metal; the moments lower that metal by about 8 meV per Sr atom), fcc Cu, rhombohedral Sb and black As (not its usual form).", "No lower state came from starting with parallel spins.", "Its electrons could fill whole bands, but these overlap the next by at least 1.10 eV."]}, "run_times": {"relaxation_and_ground_state": ["The learned potential PET-MAD, first guess at the structure, which DFT may not use (10 atoms): 18 s on 4 vCPUs (AMD EPYC).", "r²SCAN single point, 5 runs (10 atoms): from 14 s (192 k-points, light settings) to 28 s (432 k-points) on 4 vCPUs (AMD EPYC), summing to 1.8 min.", "r²SCAN relaxation (10 atoms, 196 k-points, 5 steps): 38 s on 4 vCPUs (AMD EPYC).", "r²SCAN single point with band energies (10 atoms, 256 k-points, bands at 115 k-points): 17 s on 16 vCPUs (AMD EPYC).", "r²SCAN single point with density of states (10 atoms, 147 k-points, 1,176-point k-mesh for the density of states): 20 s on 16 vCPUs (AMD EPYC).", "r²SCAN+SOC single point with density of states (10 atoms, 147 k-points, 1,176-point k-mesh for the density of states): 40 s on 16 vCPUs (AMD EPYC).", "Together these used 32 vCPU-minutes."]}}